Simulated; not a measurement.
{"formula": "NaPbYCl6", "space_group": "P-31c", "property": "spin–orbit splittings at the band edges", "method": {"name": "r²SCAN with spin–orbit coupling", "program": "dft", "known_error": "In our tests on 11 semiconductors with no atom heavier than tellurium, r²SCAN's split-off energies were typically 5% under the measured ones (in Carrier and Wei, arXiv:cond-mat/0403409), while its gaps are usually too narrow, and its spin splittings have had only one test against measurement (Sakano et al., arXiv:1205.3005)."}, "notes": ["The bands, and so the gap, were made self-consistent with spin–orbit coupling, with no atom moved.", "The crystal has an inversion, which with time reversal keeps every level twofold, so no band's spins are split.", "Coordinates of k are in the reciprocal axes of the conventional cell.", "The remaining notes are on the crystal's structure and ground state.", "The gap of a halide in r²SCAN+rVV10 is typically 25 to 35% too narrow, by our tests.", "With spin–orbit coupling a gap in r²SCAN+rVV10 is usually too narrow, so it needn't be nearer the real one than the gap without."], "values": {"r²SCAN_gap_without_the_coupling_eV": 4.32, "r²SCAN_gap_with_the_coupling_eV": 3.58, "valence_top_at": "Γ", "conduction_bottom_at": "near k = (0.33, 0.33, 0.46)", "valence_spin_splitting_meV": 0, "valence_spin_splitting_coefficient_α_eV_Å": 0, "conduction_spin_splitting_meV": 0, "conduction_spin_splitting_coefficient_α_eV_Å": 0}, "structure": {"cell": {"a": 6.906, "c": 12.255}, "sites": [["Na", "2c", "1/3", "2/3", 0.25], ["Pb", "2b", 0, 0, 0], ["Y", "2d", "2/3", "1/3", 0.25], ["Cl", "12i", 0.0121, 0.3576, 0.6283]], "relaxed_in": "r²SCAN+rVV10", "starting_structure": "a calculated one from the Alexandria database"}, "ground_state": {"method": "r²SCAN+rVV10", "program": "dft", "energy_above_hull_meV_per_atom": 26, "magnetic_order": "none"}, "notes_on_the_results": {"notes": ["Without the coupling, the conduction edge at M has three levels within 418 meV. With it, the second pair of levels there lies 105 meV higher than the first, and the third 1.09 eV higher. The closest fit to one threefold level has a split-off energy of 993 meV, with the reverse of the coupling's sign in p orbitals. That doesn't count as a value, since levels so far apart may be unrelated, and fit by chance.", "Without the coupling, the valence edge isn't a threefold level that lies clear of the other bands, so it gets no split-off energy."]}, "run_times": {"this_property": ["r²SCAN single point, 2 runs (18 atoms): 17 s (32 k-points) and 23 s (75 k-points) on 4 vCPUs (Intel Xeon).", "r²SCAN single point with band energies (18 atoms, 32 k-points, bands at 25 k-points): 11 s on 16 vCPUs (Intel Xeon).", "r²SCAN single point with band energies (18 atoms, 32 k-points, bands at 9 k-points): 22 s on 4 vCPUs (Intel Xeon).", "r²SCAN+SOC single point with band energies (18 atoms, 32 k-points, with a search for the band edges over many further k-points): 14 s on 16 vCPUs (Intel Xeon).", "Together these used 11 vCPU-minutes."]}}